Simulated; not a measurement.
{"series": "Al0.75Sc0.25N with 4 X on cation sites, in a cell of 48 formula units, as a film at +3% strain", "what_changes": "the element X", "about": "These values are gathered from the members' own records, and the series may have further members that aren't given here. A pair of members is compared in the methods that have both. The methods disagree on it if two put it in opposite orders, each by more than any stated margin, and it's otherwise too close to tell if one is within that margin. Signs are counted likewise. A percentage is null where the mean size is within the margin. Agreement between methods doesn't show that they're right.", "quantities": [{"quantity": "the wurtzite phase's gap, in eV", "methods_and_checks": ["DFT, from structures that the learned potential PET-MAD proposed. Each semilocal functional has its own relaxations, and any other method is a single point on those of r²SCAN+rVV10. A film is a bulk cell, strained from its own composition's stress-free wurtzite phase. The gap counts a defect's level. The nearest checks against measurements follow. The HSE06 gap, against AlScN, AlBN, AlYN and ZnMgO films: 12% off on 13 values (mark 10%); the changes are 39% off; 7 of 8 go the right way. This missed our marks."], "members": [{"member": "B", "r²SCAN+rVV10": 2.25, "r²SCAN": 2.28, "PBEsol": 1.88, "LDA": 1.82, "HSE06": 3.1}, {"member": "Y", "r²SCAN+rVV10": 3.08, "r²SCAN": 3.14, "PBEsol": 2.54, "LDA": 2.48, "HSE06": 3.91}, {"member": "La", "r²SCAN+rVV10": 2.76, "r²SCAN": 2.79, "PBEsol": 2.37, "LDA": 2.32, "HSE06": 3.58}, {"member": "Ga", "r²SCAN+rVV10": 3.3, "r²SCAN": 3.36, "PBEsol": 2.81, "LDA": 2.75, "HSE06": 4.18}], "agreement": {"margin": 0.03, "all methods": {"on_each_member's_sign": {"agree": 4, "disagree": 0}, "on_each_pair's_order": {"agree": 6, "disagree": 0}}, "r²SCAN against r²SCAN+rVV10": {"on_each_member's_sign": {"agree": 4, "disagree": 0}, "on_each_pair's_order": {"agree": 6, "disagree": 0}, "mean_difference": 0.045, "mean_absolute_difference_as_percent_of_the_mean_size": 1.6, "mean_absolute_difference_in_changes_between_members_as_percent_of_their_mean_size": 3.5}, "PBEsol against r²SCAN+rVV10": {"on_each_member's_sign": {"agree": 4, "disagree": 0}, "on_each_pair's_order": {"agree": 6, "disagree": 0}, "mean_difference": -0.447, "mean_absolute_difference_as_percent_of_the_mean_size": 15.7, "mean_absolute_difference_in_changes_between_members_as_percent_of_their_mean_size": 17.6}, "LDA against r²SCAN+rVV10": {"on_each_member's_sign": {"agree": 4, "disagree": 0}, "on_each_pair's_order": {"agree": 6, "disagree": 0}, "mean_difference": -0.505, "mean_absolute_difference_as_percent_of_the_mean_size": 17.7, "mean_absolute_difference_in_changes_between_members_as_percent_of_their_mean_size": 17.9}, "HSE06 against r²SCAN+rVV10": {"on_each_member's_sign": {"agree": 4, "disagree": 0}, "on_each_pair's_order": {"agree": 6, "disagree": 0}, "mean_difference": 0.845, "mean_absolute_difference_as_percent_of_the_mean_size": 29.7, "mean_absolute_difference_in_changes_between_members_as_percent_of_their_mean_size": 5.8}}}, {"quantity": "the barrier to uniform reversal by the layered hexagonal structure, in meV per formula unit", "methods_and_checks": ["DFT, from structures that the learned potential PET-MAD proposed. Each semilocal functional has its own relaxations, and any other method is a single point on those of r²SCAN+rVV10. A film is a bulk cell, strained from its own composition's stress-free wurtzite phase. A barrier is its top over the starting state, so it leaves out the larger climb from any lower structure on the way. Barriers have no measured values. The nearest checks against measurements follow, for r²SCAN+rVV10. The steepest slope of a uniform reversal's energy against its polarisation, in stress-free cells, against alloy films' coercive fields: 4.0 times as large on 9 values (mark 50%). This missed our marks. In clamped AlScN it's 6 times. Films switch by nuclei and moving walls. That slope's relative changes, against those of coercive fields: the changes are 39% off; 12 of 14 go the right way. This met our marks."], "members": [{"member": "B", "r²SCAN+rVV10": 116.3, "r²SCAN": 127.3, "PBEsol": 84.7, "LDA": 77.2, "HSE06": 119.9}, {"member": "Y", "r²SCAN+rVV10": 111.1, "r²SCAN": 120.6, "PBEsol": 75.9, "LDA": 70.6, "HSE06": 109.3}, {"member": "La", "r²SCAN+rVV10": 177.5, "r²SCAN": 184.5, "PBEsol": 136.7, "LDA": 136.4, "HSE06": 174.8}, {"member": "Ga", "r²SCAN+rVV10": 126.2, "r²SCAN": 136.2, "PBEsol": 94.1, "LDA": 88.1, "HSE06": 127.8}], "agreement": {"margin": 2.0, "all methods": {"on_each_member's_sign": {"agree": 4, "disagree": 0}, "on_each_pair's_order": {"agree": 6, "disagree": 0}}, "r²SCAN against r²SCAN+rVV10": {"on_each_member's_sign": {"agree": 4, "disagree": 0}, "on_each_pair's_order": {"agree": 6, "disagree": 0}, "mean_difference": 9.37, "mean_absolute_difference_as_percent_of_the_mean_size": 7.1, "mean_absolute_difference_in_changes_between_members_as_percent_of_their_mean_size": 6.0}, "PBEsol against r²SCAN+rVV10": {"on_each_member's_sign": {"agree": 4, "disagree": 0}, "on_each_pair's_order": {"agree": 6, "disagree": 0}, "mean_difference": -34.9, "mean_absolute_difference_as_percent_of_the_mean_size": 26.3, "mean_absolute_difference_in_changes_between_members_as_percent_of_their_mean_size": 14.7}, "LDA against r²SCAN+rVV10": {"on_each_member's_sign": {"agree": 4, "disagree": 0}, "on_each_pair's_order": {"agree": 6, "disagree": 0}, "mean_difference": -39.7, "mean_absolute_difference_as_percent_of_the_mean_size": 29.9, "mean_absolute_difference_in_changes_between_members_as_percent_of_their_mean_size": 5.0}, "HSE06 against r²SCAN+rVV10": {"on_each_member's_sign": {"agree": 4, "disagree": 0}, "on_each_pair's_order": {"agree": 6, "disagree": 0}, "mean_difference": 0.175, "mean_absolute_difference_as_percent_of_the_mean_size": 1.8, "mean_absolute_difference_in_changes_between_members_as_percent_of_their_mean_size": 10.7}}}, {"quantity": "the barrier on the lowest free path found, in meV per formula unit", "methods_and_checks": ["DFT, from structures that the learned potential PET-MAD proposed. Each semilocal functional has its own relaxations, and any other method is a single point on those of r²SCAN+rVV10. A film is a bulk cell, strained from its own composition's stress-free wurtzite phase. A barrier is its top over the starting state, so it leaves out the larger climb from any lower structure on the way. On a free path the rows of atoms needn't reverse in step, so its barrier depends on the cell's size. The main method is r²SCAN+rVV10. The other methods have only the saddle that is highest in the main one. Barriers have no measured values. The nearest checks against measurements follow, for r²SCAN+rVV10. The steepest slope of a uniform reversal's energy against its polarisation, in stress-free cells, against alloy films' coercive fields: 4.0 times as large on 9 values (mark 50%). This missed our marks. In clamped AlScN it's 6 times. Films switch by nuclei and moving walls. That slope's relative changes, against those of coercive fields: the changes are 39% off; 12 of 14 go the right way. This met our marks."], "members": [{"member": "B", "r²SCAN+rVV10": 43.3, "r²SCAN": 44.4, "PBEsol": 30.5, "LDA": 26.9, "HSE06": 44.5}, {"member": "Y", "r²SCAN+rVV10": 45.4, "r²SCAN": 45.2, "PBEsol": 37.4, "LDA": 37.2, "HSE06": 43.2}, {"member": "La", "r²SCAN+rVV10": 47.5, "r²SCAN": 46.2, "PBEsol": 42.9, "LDA": 43.7, "HSE06": 45.5}, {"member": "Ga", "r²SCAN+rVV10": 56.5, "r²SCAN": 56.1, "PBEsol": 51.2, "LDA": 51.5, "HSE06": 54.8}], "agreement": {"margin": 2.0, "all methods": {"on_each_member's_sign": {"agree": 4, "disagree": 0}, "on_each_pair's_order": {"agree": 3, "disagree": 0, "too_close_to_tell": 3}}, "r²SCAN against r²SCAN+rVV10": {"on_each_member's_sign": {"agree": 4, "disagree": 0}, "on_each_pair's_order": {"agree": 3, "disagree": 0, "too_close_to_tell": 3}, "mean_difference": -0.2, "mean_absolute_difference_as_percent_of_the_mean_size": 1.6, "mean_absolute_difference_in_changes_between_members_as_percent_of_their_mean_size": 17.7}, "PBEsol against r²SCAN+rVV10": {"on_each_member's_sign": {"agree": 4, "disagree": 0}, "on_each_pair's_order": {"agree": 6, "disagree": 0}, "mean_difference": -7.67, "mean_absolute_difference_as_percent_of_the_mean_size": 15.9, "mean_absolute_difference_in_changes_between_members_as_percent_of_their_mean_size": 65.5}, "LDA against r²SCAN+rVV10": {"on_each_member's_sign": {"agree": 4, "disagree": 0}, "on_each_pair's_order": {"agree": 6, "disagree": 0}, "mean_difference": -8.35, "mean_absolute_difference_as_percent_of_the_mean_size": 17.3, "mean_absolute_difference_in_changes_between_members_as_percent_of_their_mean_size": 98.3}, "HSE06 against r²SCAN+rVV10": {"on_each_member's_sign": {"agree": 4, "disagree": 0}, "on_each_pair's_order": {"agree": 4, "disagree": 0, "too_close_to_tell": 2}, "mean_difference": -1.17, "mean_absolute_difference_as_percent_of_the_mean_size": 3.7, "mean_absolute_difference_in_changes_between_members_as_percent_of_their_mean_size": 25.2}}}, {"quantity": "the polarisation that reverses by the layered hexagonal structure, in μC/cm²", "methods_and_checks": ["DFT, from structures that the learned potential PET-MAD proposed. Each semilocal functional has its own relaxations, and any other method is a single point on those of r²SCAN+rVV10. A film is a bulk cell, strained from its own composition's stress-free wurtzite phase. The nearest checks against measurements follow, for r²SCAN+rVV10. The polarisation, against the remanent one of AlScN, AlBN, AlYN, AlGdN, GaScN and ZnMgO films: 7% off on 15 values (mark 10%); the changes are 37% off; 6 of 6 go the right way. This met our marks."], "members": [{"member": "B", "r²SCAN+rVV10": 104.8, "r²SCAN": 105.7, "PBEsol": 101.9, "LDA": 101.8}, {"member": "Y", "r²SCAN+rVV10": 87.9, "r²SCAN": 89.4, "PBEsol": 83.4, "LDA": 82.6}, {"member": "La", "r²SCAN+rVV10": 92.8, "r²SCAN": 93.6, "PBEsol": 89.1, "LDA": 89.3}, {"member": "Ga", "r²SCAN+rVV10": 98.7, "r²SCAN": 100.0, "PBEsol": 96.0, "LDA": 96.1}], "agreement": {"margin": 0.3, "all methods": {"on_each_member's_sign": {"agree": 4, "disagree": 0}, "on_each_pair's_order": {"agree": 6, "disagree": 0}}, "r²SCAN against r²SCAN+rVV10": {"on_each_member's_sign": {"agree": 4, "disagree": 0}, "on_each_pair's_order": {"agree": 6, "disagree": 0}, "mean_difference": 1.12, "mean_absolute_difference_as_percent_of_the_mean_size": 1.2, "mean_absolute_difference_in_changes_between_members_as_percent_of_their_mean_size": 4.4}, "PBEsol against r²SCAN+rVV10": {"on_each_member's_sign": {"agree": 4, "disagree": 0}, "on_each_pair's_order": {"agree": 6, "disagree": 0}, "mean_difference": -3.45, "mean_absolute_difference_as_percent_of_the_mean_size": 3.6, "mean_absolute_difference_in_changes_between_members_as_percent_of_their_mean_size": 11.0}, "LDA against r²SCAN+rVV10": {"on_each_member's_sign": {"agree": 4, "disagree": 0}, "on_each_pair's_order": {"agree": 6, "disagree": 0}, "mean_difference": -3.6, "mean_absolute_difference_as_percent_of_the_mean_size": 3.7, "mean_absolute_difference_in_changes_between_members_as_percent_of_their_mean_size": 15.2}}}]}